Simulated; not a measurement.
{"formula": "RhP3O9", "space_group": "Cc", "property": "elastic stiffness", "method": {"name": "r²SCAN, from the stresses under strains of about 1% with the atoms relaxed, at 0 K", "program": "dft", "known_error": "In our tests of r²SCAN on semiconductors and insulators without moments, the bulk modulus was typically 6% from the measured one (167 crystals), and the shear modulus 4%, mostly too high (57)."}, "notes": ["The constants are the independent ones, in Voigt's notation, with x along a and y in the plane of a and b.", "The first three moduli are a polycrystal's, as Hill's means of Reuss's and Voigt's bounds, and they give the sound speeds and the Debye temperature. The hydrostatic bulk modulus is a single crystal's, in the limit of zero pressure. The minimum conductivity is Cahill's estimate of what vibrations alone would carry in the same solid fully disordered, at high temperature, and isn't the crystal's.", "An elastically stable crystal can still have unstable vibrations.", "The remaining notes are on the crystal's structure and ground state.", "A crystal with this formula and space group has been made, but this one began from another, predicted structure, and needn't have the same arrangement of atoms.", "In our tests on compounds of Rh, Ir, Pd, Pt or Au with oxygen or a halogen, the gap in r²SCAN was typically 30 to 50% narrower than HSE06's, which may itself be too wide."], "caution": "The crystal's structure or ground state is in some doubt; see the notes after the results.", "values": {"bulk_modulus_GPa": 73.9, "shear_modulus_GPa": 47.1, "young_modulus_GPa": 116, "poisson_ratio": 0.24, "elastically_stable": true, "elastic_constants_GPa": {"C11": 133, "C12": 55.4, "C13": 33.6, "C22": 156, "C23": 57.9, "C33": 103, "C44": 49.2, "C55": 56.7, "C66": 61.4, "C15": -18.4, "C25": 12.1, "C35": 3.1, "C46": 14.4}, "density_g_per_cm3": 3.56, "hydrostatic_bulk_modulus_GPa": 71.6, "bulk_modulus_bounds_GPa": [71.6, 76.1], "shear_modulus_bounds_GPa": [44.4, 49.8], "universal_anisotropy_index": 0.67, "bulk_over_shear_modulus": 1.57, "young_moduli_along_x_y_z_GPa": [102, 107, 80.1], "linear_compressibilities_along_x_y_z_per_TPa": [5.08, 1.99, 6.9], "longitudinal_sound_speed_km_per_s": 6.19, "transverse_sound_speed_km_per_s": 3.64, "mean_sound_speed_km_per_s": 4.03, "debye_temperature_K": 521, "minimum_lattice_thermal_conductivity_W_per_m_K": 1.4}, "structure": {"cell": {"a": 13.039, "b": 6.48, "c": 9.329, "beta": 126.49}, "sites": [["Rh", "4a", 0, 0.2409, 0], ["P", "4a", 0.1356, 0.1009, 0.8198], ["P", "4a", 0.2444, 0.45, 0.7397], ["P", "4a", 0.3629, 0.0876, 0.6782], ["O", "4a", 0.0228, 0.1119, 0.8239], ["O", "4a", 0.12, 0.0282, 0.1757], ["O", "4a", 0.1543, 0.4129, 0.0863], ["O", "4a", 0.1686, 0.3257, 0.7945], ["O", "4a", 0.2627, 0.0413, 0.0057], ["O", "4a", 0.2849, 0.2889, 0.6534], ["O", "4a", 0.3547, 0.4592, 0.4106], ["O", "4a", 0.391, 0.0232, 0.3381], ["O", "4a", 0.475, 0.1406, 0.6795]], "relaxed_in": "r²SCAN", "starting_structure": "a calculated one from the Alexandria database"}, "ground_state": {"method": "r²SCAN", "program": "dft", "energy_above_hull_meV_per_atom": 18, "magnetic_order": "none"}, "notes_on_the_results": {"notes": ["The remaining notes are on the crystal's structure and ground state.", "The crystal lies 18 meV per atom above another structure of this formula, one built by analogy with a form of IrP₃O₉, in space group P-1."]}, "run_times": {"this_property": ["r²SCAN relaxation in a fixed cell for the elastic constants, 9 runs (26 atoms, 60 k-points): from 15 s (3 steps) to 92 s (7 steps) on 16 vCPUs, summing to 8.1 min."]}}